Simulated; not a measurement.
{"formula": "Ba5In4Te4S7", "space_group": "Imm2", "property": "vacancy", "of": {"defect": "Ba vacancy", "site": ["Ba", "2a", 0, 0, 0], "charge": 0}, "method": {"name": "r²SCAN+rVV10 supercell, relaxed in a fixed cell", "program": "dft", "known_error": "In 25 pure metals the vacancy's energy was 0.3 eV from the measured one on average and up to 1.1 eV off, and five vacancies other than O's in compounds with a gap were 0.2 to 1.1 eV too low; no alloy or metallic compound was checked, and of magnetic compounds only two oxides, whose O vacancies were 0.3 and 0.9 eV too high."}, "notes": ["It is in a supercell of 80 atoms that repeats every 11.5 Å.", "In the compound the chemical potential of Ba is at most its element's, and wherever it is lower, the vacancy costs less by as much.", "This functional tends to spread holes that may really be localised, with a distortion and a deep level, and no starting structure was made to localise a single one.", "Only the neutral defect was calculated, though in a crystal with a gap a charged one may cost less.", "An element's sites are numbered in the order in which the structure lists them.", "The values leave out spin–orbit coupling.", "The remaining notes are on the crystal's structure and ground state.", "The gap in r²SCAN+rVV10 is typically 20 to 30% too narrow, by our tests."], "caution": "Some of these results are doubtful; see the notes after them.", "structure": {"cell": {"a": 4.391, "b": 39.104, "c": 7.361}, "sites": [["Ba", "2a", 0, 0, 0], ["Ba", "4d", 0, 0.1134, 0.1506], ["Ba", "4d", 0, 0.1846, 0.6505], ["In", "4d", 0, 0.302, 0.6298], ["In", "4d", 0, 0.4458, 0.0092], ["Te", "4d", 0, 0.0893, 0.6524], ["Te", "4d", 0, 0.2407, 0.0633], ["S", "2b", 0, 0.5, 0.1831], ["S", "4d", 0, 0.3418, 0.8835], ["S", "4d", 0, 0.3474, 0.3977], ["S", "4d", 0, 0.4476, 0.6744]], "relaxed_in": "r²SCAN+rVV10", "starting_structure": "a measured one from the Crystallography Open Database"}, "values": {"formation_energy_with_its_atom_put_in_its_element_eV": 7.0, "the_same_with_no_atom_moved_eV": 7.53, "element_as": "bcc Ba (space group Im-3m)", "change_of_net_moment_muB": 0.0}, "ground_state": {"method": "r²SCAN+rVV10", "program": "dft", "energy_above_hull_meV_per_atom": 1, "magnetic_order": "none"}, "notes_on_the_results": {"notes": ["Of the sites that DFT relaxed, the cheapest is Ba1.", "Relaxing moves the nearest atoms: 6 S by between 0.09 Å inwards and 0.16 Å outwards.", "The crystal's gap in r²SCAN+rVV10 is 1.66 eV, and the vacancy leaves 2.0 holes in the valence band or near it. Electrons or holes crowd the band of so small a cell, and an estimate of that, 0.60 eV, has been taken off the energy. Even so, the vacancy's energy can lie 0.5 eV from a lone one's.", "A learned potential (PET-OMat) gave DFT its first guesses, and found no other low minimum by pushing the atoms around this vacancy. 12 further starting structures for DFT had a new bond between two of the vacancy's anions. Those gave no clearly lower form. Also relaxed: Ba3, 0.06 eV higher, but 0.26 eV lower without our estimates for crowded bands (its largest move is Te's 0.51 Å); Ba2 from its first guess, 0.14 eV higher (its largest move is Ba's 0.23 Å); Ba2 from a starting structure with bonded anions, 0.42 eV higher, but 0.18 eV lower without our estimates for crowded bands (its largest move is In's 1.30 Å and its shortest new contact is S–S at 2.10 Å); Ba1 from a starting structure with bonded anions, 0.56 eV higher, but 0.08 eV lower without our estimates for crowded bands; Ba1 from a starting structure with bonded anions, 0.74 eV higher; Ba2 from a starting structure with bonded anions, 0.75 eV higher; Ba1 from a starting structure with bonded anions, 1.27 eV higher; Ba1 from a starting structure with bonded anions, 1.45 eV higher. A hybrid might put the form with bonded anions lowest, since a functional without exact exchange favours holes that are spread out. HSE with 34.5% exact exchange and spin–orbit coupling puts the Te–Te pair of CdTe's Cd vacancy 0.52 eV under the tetrahedral form (Kavanagh et al., arXiv:2103.00984)."]}, "run_times": {"this_property": ["The learned potential PET-OMat, relaxations of a supercell with a vacancy (79 atoms, 3 defect positions): 71 s on 16 vCPUs (AMD EPYC).", "r²SCAN+rVV10 relaxation in a fixed cell, 17 runs (4 k-points): from 59 s (79 atoms, 5 steps) to 3.2 min (79 atoms, 22 steps) on 16 vCPUs (AMD EPYC), summing to 25 min.", "r²SCAN+rVV10 single point, 39 runs (79 atoms): from 27 s (4 k-points) to 1.7 min (4 k-points, spin-polarised) on 16 vCPUs (AMD EPYC), summing to 41 min.", "r²SCAN+rVV10 single point, 2 runs (20 atoms): 29 s (16 k-points) and 48 s (32 k-points) on 4 vCPUs (AMD EPYC).", "Together these used 18 vCPU-hours.", "Its runs, timed or not, include those on the perfect crystal, but not any shared ones behind its element's energy."]}}